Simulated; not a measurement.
{"formula": "BiInS", "space_group": "C2/m", "property": "quasiparticle band gap", "method": {"name": "G₀W₀ from r²SCAN, without phonons or spin–orbit coupling, but for the values that name the coupling", "program": "dft", "known_error": "In our tests on nine simple compounds of Tl, Pb or Bi, G₀W₀ from r²SCAN was 0.3 eV too wide on average with spin–orbit coupling."}, "notes": ["For the gap with spin–orbit coupling, each band edge is moved as the coupling moves it in r²SCAN.", "The DFT code gives the quasiparticle levels, and our own scripts extrapolate them in plane waves and k-points and interpolate them onto a denser mesh of k-points.", "Coordinates of k are in the reciprocal axes of the conventional cell.", "The remaining notes are on the crystal's structure and ground state.", "The ground state's two gaps alone don't show whether spin–orbit coupling has inverted the bands."], "caution": "Some of these results are doubtful; see the notes after them.", "values": {"band_gap_eV": 1.12, "gap_type": "direct, or nearly so", "valence_top_at": "near k = (0.59, 0, 0.11)", "conduction_bottom_at": "near k = (0.59, 0, 0.11)", "least_direct_gap_eV": 1.12, "numerical_error_eV": 0.06, "quasiparticle_weight_at_valence_top": 0.77, "quasiparticle_weight_at_conduction_bottom": 0.78, "gap_between_the_same_states_in_r²SCAN_eV": 0.77, "gap_between_the_same_states_with_bare_exchange_eV": 4.9, "band_gap_with_spin_orbit_eV": 0.65, "gap_type_with_spin_orbit": "direct", "least_direct_gap_with_spin_orbit_eV": 0.65}, "structure": {"cell": {"a": 12.484, "b": 4.084, "c": 7.803, "beta": 115.59}, "sites": [["Bi", "4i", 0.1512, 0, 0.4435], ["In", "4i", 0.1706, 0, 0.0924], ["S", "4i", 0.3873, 0, 0.1292]], "relaxed_in": "r²SCAN+rVV10", "starting_structure": "a calculated one from the Alexandria database"}, "ground_state": {"method": "r²SCAN+rVV10", "program": "dft", "energy_above_hull_meV_per_atom": 50, "band_gap_eV": 0.74, "band_gap_with_spin_orbit_eV": 0.28, "magnetic_order": "none"}, "notes_on_the_results": {"notes": ["G₀W₀ starts from r²SCAN without rVV10, whose gap on this structure is 0.77 eV.", "Other k-points, in another valley or along a flat band, lie so near an edge in energy that whether the gap is direct is too close to tell. Taken at face value, the valence band is 0.07 eV lower at the zone-boundary point k = (0, 0, 0.5) than at a point near k = (0.59, 0, 0.11).", "On 72 k-points, with the screening and the empty bands cut off at 100 eV, G₀W₀'s gap is an unconverged 1.09 eV. Extrapolating the mesh, from 36 and 72 points, changes that by 0.00 eV. Extrapolating the basis, by runs with harder PAW files and cutoffs of up to 260 eV on a coarser mesh, and by a remainder that is fitted to higher cutoffs in small cells, changes it by +0.02 eV. An edge lies between the mesh's points, where the correction is interpolated. The numerical error is about ±0.06 eV, mostly from the basis.", "With the coupling, r²SCAN's least direct gap is 0.31 eV. Its bands are taken not to be inverted, since the states on the gap's two sides don't exchange their weights on the elements.", "The remaining notes are on the crystal's structure and ground state.", "The crystal lies 50 meV per atom above another structure of this formula, one built by analogy with a form of BiInTe, in space group Pnma."]}, "run_times": {"this_property": ["G₀W₀@r²SCAN quasiparticle energies with their ground state, 4 runs (6 atoms): from 10 s (4 k-points, 441 bands, 100 eV screening cutoff) to 45 s (36 k-points, 441 bands, 100 eV screening cutoff) on 4 vCPUs (AMD EPYC), summing to 99 s.", "G₀W₀@r²SCAN quasiparticle energies with their ground state, 2 runs (6 atoms): 23 s (72 k-points, 441 bands, 100 eV screening cutoff) and 35 s (4 k-points, 1,758 bands, 260 eV screening cutoff) on 16 vCPUs (AMD EPYC).", "r²SCAN+rVV10 single point with band energies, 2 runs (6 atoms, 120 k-points): 14 s (bands at 4 k-points) and 15 s (bands at 27 k-points) on 4 vCPUs (AMD EPYC).", "r²SCAN single point (6 atoms, 60 k-points): 9 s on 4 vCPUs (Intel Xeon Platinum 8488C).", "r²SCAN single point (6 atoms, 240 k-points): 3 s on one H100 GPU.", "r²SCAN single point with band energies, 5 runs (6 atoms): from 5 s (120 k-points, bands at 17 k-points) to 19 s (120 k-points, bands at 225 k-points) on 4 vCPUs, summing to 55 s.", "r²SCAN+SOC single point with band energies, 2 runs (6 atoms, 108 k-points): 11 s (bands at 9 k-points) and 16 s (with a search for the band edges over many further k-points) on 16 vCPUs (AMD EPYC).", "Together these used 35 vCPU-minutes and 3 s of an H100."]}}